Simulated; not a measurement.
{"material": "amorphous InGaZnO₄", "defect": "interstitial B", "method": "These results are calculated by density functional theory, in the hybrid HSE06 unless a key names another functional. The film is modelled by 6 periodic cells, with no surface, which were chosen from 8 for a low energy and a wide gap. First the learned potential PET-MAD-S 1.6 quenched them from the melt at about 60 K/ps, with springs to keep hot anions from pairing. r²SCAN then aged each by keeping whichever of over 100 local disturbances lowered it, and r²SCAN+rVV10 relaxed it to zero stress. Plain r²SCAN then relaxed its atoms once more. Each site is a random hollow of a cell. The film only relaxes about the defect, and isn't melted or annealed with it, so an impurity that was there during growth may be bonded otherwise. The search can move the defect by a bond or more, and to another place at each charge. Our plane-wave PAW DFT code relaxed each charge at fixed volume and spin, first in r²SCAN (500 eV) from distorted starts and from the neighbouring charges' structures, and then in HSE06 (450 eV) from the best of those, at the k-point (¼, ¼, ¼), with Γ too for the band edges. Spin–orbit coupling and zero-point motion are left out. Charged cells have Kumagai and Oba's correction, and vertical levels that of Gake et al., both in our own code, with the film's dielectric constants from perturbation theory in r²SCAN, at Γ in one to three of its cells.", "known_error": "In our tests, mostly on vacancies, H and main-group guests in oxides and nitrides, a site's thermodynamic level in HSE06 moved by 0.05 eV in VASP at the same structures (root mean square), by 0.2 in a cell four times as large, and by 0.2 with 60% more starts, which moved a mean of six sites by 0.1. Most hardly moved, and a few by 1 eV or more. Those starts moved HSE06's vertical levels by 0.4 eV, and formation energies in both HSE06 and r²SCAN by 0.2, apart from two sites in Si₃N₄. Where we compared them, HSE06's gaps of such cells lay from about 1.5 eV under measured ones (SiO₂ and AlN) to about 1 over (Nb₂O₅), so whether a level near an edge is in a real film's gap isn't settled.", "check_against_measurements": "In HSE06, eleven vertical levels in amorphous oxides were 0.9 eV from measured absorption, photoemission and detrapping energies (root mean square), which misses our bar of 0.6, though an absorption also has the attraction that these leave out. The error in a change was 1.2 eV, against 2.1 for predicting none. HSE06's thermodynamic levels in two silicate glasses failed against redox potentials in melts: under 80% of pairs were in order, and changes were worse than predicting none. A melt compensates each charge and these cells don't, and the errors follow the defect's charge, by about 1 eV for each unit.", "definitions": "A level is the Fermi level at which two relaxed charges are equal in energy, whatever barrier lies between them. A vertical level keeps the atoms of its first charge, and has no attraction between electron and hole. Each method's edges are its own highest filled and lowest empty levels of the same cell with nothing added. They can be tail states, and they and the film's own traps can lie on the miscoordinated atoms that a fast quench leaves. U is the level at which a charge gains an electron less that at which it loses one. It is given only at sites where every carrier is on or beside the defect, and the spin on the B changes in both steps with no bond between anions made or broken, so its mean needn't be the difference of the mean levels. A carrier counts as spread if under about half of it lies in a sphere of 15 atoms' volume. So small a cell can't hold a shallow, hydrogen-like state. A state with no unpaired electron is spin-restricted. Each method has its own state of each charge, which is the lowest that it found, except that one with a spread carrier has to be 0.7 eV lower to count, and one with a carrier trapped elsewhere 0.5 eV. Charges that weren't tried can be lower, as the film itself can trap further carriers. A bond is any contact within 0.45 Å of the covalent radii's sum that no third atom bridges at over 80°. Formation energies have the Fermi level at the method's own valence edge, and exchange atoms with α-rhombohedral B. They leave out what the glass itself gained, where undoing the defect shows a gain. If the B held all the change, its formal valence would be the charge. An atom's spin or share is that in its Voronoi cell.", "charges_tried": ["+3", "+2", "+1"], "site": "1 of 6", "place_angstrom": [0.34, 5.51, 7.92], "the_host_cells_atoms_by_number_of_bonds_in_r2scan": {"Ga": {"4": 6, "5": 8, "6": 1}, "In": {"5": 6, "6": 9}, "O": {"2": 1, "3": 20, "4": 38, "5": 1}, "Zn": {"4": 11, "5": 3, "6": 1}}, "structure_before_relaxing_made_from_the_r2scan_host": {"lattice_angstrom": [[10.942, -0.154, -0.306], [-0.154, 10.827, 0.158], [-0.302, 0.157, 10.75]], "positions_angstrom": {"Ga1": [3.92, 10.62, 8.98], "Ga2": [4.67, 2.75, 1.48], "Ga3": [8.18, 0.43, 5.32], "Ga4": [5.01, 9.77, 6.33], "Ga5": [0.41, 10.18, 9.8], "Ga6": [4.98, 7.7, 8.51], "Ga7": [7.88, 6.59, 10.1], "Ga8": [2.89, 10.76, 1.01], "Ga9": [5.82, 5.01, 3.67], "Ga10": [0.45, 5.38, 10.34], "Ga11": [8.26, 3.6, 6.56], "Ga12": [8.92, 6.56, 2.73], "Ga13": [6.26, 7.88, 3.9], "Ga14": [7.44, 6.81, 6.64], "Ga15": [8.37, 9.06, 1.46], "In16": [-0.2, 1.94, 5.29], "In17": [5.55, 2.37, 5.08], "In18": [5.66, 10.84, 2.97], "In19": [5.35, 5.43, 0.11], "In20": [1.69, 7.91, 7.05], "In21": [1.86, 0.28, 6.72], "In22": [2.35, 1.67, 3.27], "In23": [3.07, 6.03, 2.58], "In24": [0.12, 4.09, 2.6], "In25": [2.75, 7.51, -0.29], "In26": [2.45, 4.02, 5.53], "In27": [0.57, 8.9, 2.4], "In28": [7.82, 9.44, 8.82], "In29": [8.68, 3.73, 10.2], "In30": [10.15, 1.23, 0.97], "O31": [9.84, 9.07, 9.24], "O32": [10.08, 5.34, 3.38], "O33": [4.79, 6.64, 4.02], "O34": [7.09, 9.92, 10.76], "O35": [3.82, 6.34, 9.24], "O36": [3.52, 3.52, 7.54], "O37": [9.29, 3.31, 8.1], "O38": [1.39, 9.42, 11.23], "O39": [9.79, 8.13, 3.26], "O40": [4.58, 4.26, 5.17], "O41": [9.6, 5.67, 9.81], "O42": [1.33, 4.12, 9.21], "O43": [6.87, 3.57, 4.03], "O44": [8.33, 0.29, 7.45], "O45": [0.33, 1.56, 7.42], "O46": [2.93, 1.9, 1.26], "O47": [1.66, 6.07, 0.93], "O48": [4.3, 7.04, 1.15], "O49": [4.81, 9.42, 4.46], "O50": [6.53, 3.07, 7.01], "O51": [3.78, 11.0, 7.17], "O52": [2.11, 4.25, 3.4], "O53": [8.77, 2.26, 5.42], "O54": [2.21, -0.34, 2.62], "O55": [9.93, 10.03, 1.48], "O56": [2.04, 1.89, 5.3], "O57": [8.43, 5.36, 6.09], "O58": [6.29, 0.52, 5.81], "O59": [7.02, 4.96, 10.36], "O60": [2.82, 0.84, 9.75], "O61": [5.72, 6.28, 7.21], "O62": [6.14, 7.41, 10.08], "O63": [4.22, 3.69, 10.53], "O64": [6.76, 8.94, 2.45], "O65": [2.45, 5.96, 6.43], "O66": [1.06, 6.87, 9.0], "O67": [7.18, 8.17, 5.47], "O68": [4.83, 4.52, 2.15], "O69": [5.95, 9.24, 7.88], "O70": [6.26, 1.79, 1.43], "O71": [7.18, 6.3, 3.23], "O72": [4.48, 1.68, 3.42], "O73": [1.47, 9.47, 5.53], "O74": [0.13, 1.08, 10.25], "O75": [8.47, 7.42, 11.72], "O76": [7.66, 0.65, 3.5], "O77": [-0.36, 7.47, 6.56], "O78": [9.75, 10.63, 5.23], "O79": [3.97, 8.96, 9.68], "O80": [1.44, 9.65, 8.36], "O81": [11.18, 1.84, 2.84], "O82": [5.44, 1.08, 9.13], "O83": [4.58, 10.18, 1.33], "O84": [0.31, 4.06, 5.92], "O85": [2.0, 7.68, 3.3], "O86": [8.15, 7.33, 8.29], "O87": [9.11, 3.06, 1.6], "O88": [3.84, 8.24, 6.88], "O89": [8.72, 1.49, -0.64], "O90": [0.32, 3.55, 0.58], "Zn91": [0.23, 3.51, 7.78], "Zn92": [1.79, 2.4, -0.31], "Zn93": [9.68, 1.3, 8.42], "Zn94": [5.19, 4.44, 7.19], "Zn95": [7.72, 2.47, 2.73], "Zn96": [6.65, 0.99, 10.67], "Zn97": [2.66, 5.19, 8.29], "Zn98": [6.65, 1.21, 7.69], "Zn99": [10.31, 8.85, 5.02], "Zn100": [5.57, 8.6, 0.63], "Zn101": [10.29, 5.62, 5.32], "Zn102": [4.0, 2.49, 9.1], "Zn103": [2.89, 9.17, 4.14], "Zn104": [4.2, 6.64, 5.83], "Zn105": [10.15, 7.34, 8.29], "B106": [0.34, 5.51, 7.92]}}, "gap_in_hse06_ev": 2.77, "gap_in_r2scan_ev": 1.57, "levels": [{"charges": "+3/+2", "above_valence_edge_in_hse06_ev": null, "below_conduction_edge_in_hse06_ev": null, "notes_on_hse06": ["Here there is no value, as a carrier is spread over the cell at charge +2."]}, {"charges": "+2/+1", "above_valence_edge_in_hse06_ev": null, "below_conduction_edge_in_hse06_ev": null, "notes_on_hse06": ["Here there is no value, as a carrier is spread over the cell at charge +2 and +1."]}], "states_in_hse06": [{"charge": "+3", "unpaired_electrons": 0, "lowest_of_the_charges_tried_at_fermi_levels": "throughout the gap", "formation_energy_in_r2scan_ev": -5.56, "correction_included_in_hse06_ev": 1.39, "bonds_of_the_added_B": "O at 1.36, O at 1.37, O at 1.40 Å", "other_minima": [{"uncorrected_energy_over_this_in_hse06_ev": 0.13, "unpaired_electrons": 0}, {"uncorrected_energy_over_this_in_hse06_ev": 0.4, "unpaired_electrons": 0}], "unpaired_electrons_tried_in_either_method": [0], "starts": {"HSE06": 3, "r²SCAN": 10}, "largest_force_ev_per_angstrom": 0.017, "relaxed_positions_of_atoms_that_moved_over_0.15_angstrom": {"Ga1": [4.59, 10.59, 8.7], "Ga2": [4.44, 2.72, 1.68], "Ga3": [8.19, 0.55, 5.19], "Ga4": [5.32, 9.54, 6.05], "Ga5": [0.49, 10.23, 9.62], "Ga6": [5.16, 7.65, 8.57], "Ga7": [8.02, 6.49, 9.97], "Ga8": [3.11, 10.9, 0.75], "Ga9": [5.4, 4.84, 3.9], "Ga10": [0.23, 5.47, 10.56], "Ga11": [7.8, 3.74, 5.72], "Ga12": [8.63, 6.31, 2.67], "Ga13": [6.08, 7.75, 3.69], "Ga15": [8.41, 8.76, 1.57], "In16": [-0.07, 1.81, 5.65], "In17": [5.04, 2.01, 5.54], "In19": [5.79, 5.43, 0.73], "In20": [1.6, 8.89, 6.63], "In21": [2.41, 1.39, 7.61], "In22": [2.28, 1.03, 3.7], "In23": [2.91, 6.07, 2.48], "In24": [-0.01, 3.96, 2.98], "In25": [2.91, 7.6, -0.4], "In26": [2.21, 4.23, 5.54], "In27": [0.83, 8.94, 2.0], "In28": [7.95, 9.55, 8.81], "In29": [8.67, 3.38, 10.68], "In30": [9.64, 0.88, 1.99], "O31": [9.98, 9.04, 9.11], "O32": [9.9, 5.36, 3.48], "O33": [4.59, 6.55, 4.07], "O34": [7.2, 9.63, 10.76], "O35": [3.46, 6.32, 8.85], "O36": [3.64, 3.25, 7.98], "O37": [9.04, 3.09, 8.61], "O38": [1.61, 9.5, 10.93], "O39": [8.9, 8.0, 3.35], "O40": [4.33, 4.13, 5.38], "O41": [9.77, 5.95, 9.33], "O42": [1.13, 4.27, 9.43], "O43": [6.64, 3.53, 4.27], "O44": [8.48, 0.4, 7.53], "O45": [0.4, 2.0, 7.65], "O47": [1.63, 6.4, 0.73], "O49": [4.81, 9.31, 4.18], "O51": [4.08, 11.33, 7.02], "O52": [1.89, 4.58, 3.52], "O54": [2.47, -0.43, 2.26], "O55": [10.0, 9.76, 1.67], "O56": [2.13, 2.11, 5.55], "O57": [8.32, 5.46, 5.99], "O58": [6.39, 0.32, 5.37], "O59": [7.31, 4.88, 10.64], "O60": [3.37, 0.82, 9.52], "O62": [6.13, 7.1, 10.07], "O63": [4.39, 3.92, 10.65], "O64": [6.64, 8.84, 2.33], "O65": [2.46, 6.05, 6.68], "O66": [1.46, 7.4, 8.42], "O67": [6.69, 8.09, 5.45], "O68": [4.53, 4.44, 2.34], "O70": [6.11, 1.93, 1.5], "O71": [6.78, 6.02, 2.85], "O72": [4.35, 1.56, 3.56], "O73": [1.58, 10.05, 4.94], "O74": [0.28, 1.02, 10.26], "O75": [8.54, 7.19, 11.67], "O76": [7.88, 0.62, 3.21], "O77": [-0.29, 7.79, 6.36], "O79": [4.14, 8.93, 9.54], "O80": [1.41, 10.31, 8.05], "O81": [11.25, 1.71, 3.17], "O82": [6.0, 1.09, 9.12], "O83": [4.86, 10.4, 1.1], "O84": [0.2, 4.31, 6.13], "O85": [1.84, 7.68, 3.23], "O86": [8.05, 7.46, 8.19], "O87": [9.08, 3.0, 2.08], "O88": [3.74, 8.52, 6.61], "O89": [8.77, 1.19, 0.09], "O90": [0.1, 3.84, 0.87], "Zn91": [-0.24, 3.88, 7.99], "Zn92": [1.37, 2.51, 0.05], "Zn93": [9.89, 1.27, 8.61], "Zn94": [5.03, 4.42, 7.28], "Zn95": [7.4, 2.59, 2.8], "Zn96": [6.63, 0.69, 10.94], "Zn97": [3.01, 4.45, 9.41], "Zn98": [7.42, 1.93, 8.07], "Zn99": [9.84, 8.84, 4.73], "Zn101": [10.28, 5.84, 5.31], "Zn102": [4.65, 2.38, 9.53], "Zn103": [2.95, 9.07, 3.92], "Zn104": [4.12, 6.8, 5.88], "Zn105": [10.19, 7.43, 8.03], "B106": [2.41, 6.55, 7.94]}}, {"charge": "+2", "unpaired_electrons": 1, "carriers": "some spread over the cell", "bonds_of_the_added_B": "O at 1.36, O at 1.37, O at 1.40 Å", "atoms_with_most_spin": [{"atom": "In27", "spin": 0.04, "from_the_added_atom_angstrom": 5.7, "bonds": "O at 2.03, O at 2.04, O at 2.14, O at 2.17 Å"}], "other_minima": [{"uncorrected_energy_over_this_in_hse06_ev": 0.07, "unpaired_electrons": 1}], "unpaired_electrons_tried_in_either_method": [1], "starts": {"HSE06": 3, "r²SCAN": 23}, "largest_force_ev_per_angstrom": 0.027, "relaxed_positions_of_atoms_that_moved_over_0.15_angstrom": {"Ga1": [4.6, 10.6, 8.7], "Ga2": [4.44, 2.72, 1.69], "Ga3": [8.2, 0.56, 5.15], "Ga4": [5.32, 9.56, 6.05], "Ga5": [0.49, 10.25, 9.61], "Ga6": [5.16, 7.67, 8.54], "Ga7": [8.01, 6.51, 9.96], "Ga8": [3.11, 10.9, 0.74], "Ga9": [5.42, 4.86, 3.9], "Ga10": [0.23, 5.49, 10.57], "Ga11": [7.81, 3.75, 5.71], "Ga12": [8.63, 6.32, 2.66], "Ga13": [6.08, 7.76, 3.7], "Ga15": [8.41, 8.77, 1.57], "In16": [-0.06, 1.81, 5.65], "In17": [5.05, 2.02, 5.53], "In19": [5.78, 5.44, 0.72], "In20": [1.61, 8.9, 6.63], "In21": [2.42, 1.4, 7.6], "In22": [2.28, 1.04, 3.68], "In23": [2.91, 6.09, 2.48], "In24": [-0.01, 3.96, 2.98], "In25": [2.91, 7.61, -0.41], "In26": [2.22, 4.23, 5.53], "In27": [0.82, 8.9, 1.97], "In28": [7.95, 9.56, 8.81], "In29": [8.68, 3.4, 10.66], "In30": [9.65, 0.89, 1.95], "O31": [9.98, 9.05, 9.11], "O32": [9.91, 5.37, 3.47], "O33": [4.6, 6.56, 4.07], "O34": [7.2, 9.65, 10.76], "O35": [3.46, 6.32, 8.84], "O36": [3.65, 3.25, 7.97], "O37": [9.04, 3.12, 8.59], "O38": [1.62, 9.51, 10.91], "O39": [8.89, 8.01, 3.35], "O40": [4.34, 4.14, 5.37], "O41": [9.76, 5.96, 9.33], "O42": [1.13, 4.3, 9.43], "O43": [6.65, 3.53, 4.26], "O44": [8.5, 0.41, 7.53], "O45": [0.41, 2.02, 7.65], "O47": [1.59, 6.46, 0.75], "O49": [4.81, 9.32, 4.19], "O50": [6.47, 3.12, 6.87], "O51": [4.09, 11.32, 7.01], "O52": [1.9, 4.57, 3.5], "O54": [2.47, -0.45, 2.25], "O55": [10.01, 9.76, 1.66], "O56": [2.15, 2.11, 5.54], "O57": [8.32, 5.47, 5.97], "O58": [6.4, 0.33, 5.35], "O59": [7.3, 4.89, 10.62], "O60": [3.37, 0.83, 9.52], "O62": [6.12, 7.11, 10.05], "O63": [4.38, 3.92, 10.65], "O64": [6.63, 8.84, 2.32], "O65": [2.45, 6.06, 6.67], "O66": [1.46, 7.41, 8.42], "O67": [6.7, 8.11, 5.44], "O68": [4.54, 4.45, 2.34], "O70": [6.12, 1.94, 1.49], "O71": [6.78, 6.03, 2.85], "O72": [4.36, 1.57, 3.54], "O73": [1.61, 10.07, 4.96], "O74": [0.29, 1.03, 10.26], "O75": [8.52, 7.19, 11.67], "O76": [7.89, 0.62, 3.19], "O77": [-0.29, 7.8, 6.36], "O79": [4.15, 8.94, 9.53], "O80": [1.4, 10.32, 8.04], "O81": [11.25, 1.71, 3.16], "O82": [6.0, 1.1, 9.12], "O83": [4.86, 10.4, 1.09], "O84": [0.2, 4.32, 6.12], "O85": [1.83, 7.68, 3.26], "O86": [8.05, 7.47, 8.18], "O87": [9.08, 3.01, 2.06], "O88": [3.77, 8.52, 6.64], "O89": [8.78, 1.2, 0.06], "O90": [0.1, 3.86, 0.87], "Zn91": [-0.23, 3.91, 7.99], "Zn92": [1.38, 2.53, 0.05], "Zn93": [9.9, 1.29, 8.62], "Zn94": [5.05, 4.42, 7.27], "Zn95": [7.4, 2.6, 2.79], "Zn96": [6.64, 0.7, 10.93], "Zn97": [3.02, 4.45, 9.4], "Zn98": [7.43, 1.94, 8.06], "Zn99": [9.84, 8.84, 4.72], "Zn101": [10.29, 5.85, 5.31], "Zn102": [4.65, 2.39, 9.53], "Zn103": [2.95, 9.09, 3.91], "Zn104": [4.11, 6.8, 5.88], "Zn105": [10.19, 7.43, 8.02], "B106": [2.41, 6.55, 7.94]}}, {"charge": "+1", "unpaired_electrons": 0, "carriers": "some spread over the cell", "bonds_of_the_added_B": "O at 1.36, O at 1.37, O at 1.40 Å", "other_minima": [{"uncorrected_energy_over_this_in_hse06_ev": 0.3, "unpaired_electrons": 2}, {"uncorrected_energy_over_this_in_hse06_ev": 0.44, "unpaired_electrons": 2}], "unpaired_electrons_tried_in_either_method": [0, 2], "starts": {"HSE06": 4, "r²SCAN": 30}, "largest_force_ev_per_angstrom": 0.023, "relaxed_positions_of_atoms_that_moved_over_0.15_angstrom": {"Ga1": [4.6, 10.6, 8.7], "Ga2": [4.44, 2.72, 1.7], "Ga3": [8.2, 0.56, 5.13], "Ga4": [5.31, 9.58, 6.06], "Ga5": [0.49, 10.26, 9.61], "Ga6": [5.14, 7.68, 8.53], "Ga7": [8.0, 6.51, 9.95], "Ga8": [3.1, 10.89, 0.74], "Ga9": [5.43, 4.86, 3.9], "Ga10": [0.22, 5.51, 10.58], "Ga11": [7.82, 3.75, 5.71], "Ga12": [8.63, 6.31, 2.67], "Ga13": [6.08, 7.77, 3.7], "Ga15": [8.41, 8.78, 1.57], "In16": [-0.05, 1.8, 5.65], "In17": [5.04, 2.03, 5.52], "In19": [5.78, 5.44, 0.72], "In20": [1.62, 8.89, 6.63], "In21": [2.42, 1.4, 7.6], "In22": [2.28, 1.04, 3.66], "In23": [2.91, 6.09, 2.49], "In24": [-0.01, 3.96, 2.98], "In25": [2.91, 7.6, -0.41], "In26": [2.22, 4.23, 5.53], "In27": [0.82, 8.85, 1.96], "In28": [7.96, 9.57, 8.81], "In29": [8.68, 3.42, 10.65], "In30": [9.67, 0.88, 1.93], "O31": [9.98, 9.04, 9.11], "O32": [9.91, 5.38, 3.47], "O33": [4.6, 6.57, 4.07], "O34": [7.2, 9.65, 10.76], "O35": [3.45, 6.32, 8.84], "O36": [3.65, 3.25, 7.97], "O37": [9.05, 3.13, 8.58], "O38": [1.62, 9.52, 10.9], "O39": [8.89, 8.01, 3.35], "O40": [4.35, 4.15, 5.37], "O41": [9.75, 5.96, 9.33], "O42": [1.13, 4.32, 9.43], "O43": [6.65, 3.53, 4.25], "O44": [8.51, 0.42, 7.54], "O45": [0.41, 2.03, 7.66], "O47": [1.56, 6.5, 0.77], "O49": [4.8, 9.33, 4.2], "O50": [6.48, 3.12, 6.87], "O51": [4.1, 11.31, 7.0], "O52": [1.91, 4.55, 3.49], "O54": [2.46, -0.47, 2.25], "O55": [10.01, 9.75, 1.65], "O56": [2.16, 2.11, 5.54], "O57": [8.33, 5.47, 5.97], "O58": [6.41, 0.33, 5.35], "O59": [7.28, 4.89, 10.6], "O60": [3.37, 0.83, 9.51], "O62": [6.11, 7.12, 10.04], "O63": [4.36, 3.92, 10.66], "O64": [6.63, 8.84, 2.32], "O65": [2.44, 6.06, 6.67], "O66": [1.45, 7.4, 8.43], "O67": [6.7, 8.12, 5.45], "O68": [4.55, 4.45, 2.34], "O70": [6.12, 1.94, 1.47], "O71": [6.78, 6.03, 2.86], "O72": [4.36, 1.58, 3.53], "O73": [1.61, 10.09, 4.97], "O74": [0.3, 1.04, 10.27], "O75": [8.5, 7.19, 11.66], "O76": [7.9, 0.62, 3.17], "O77": [-0.28, 7.8, 6.36], "O79": [4.14, 8.95, 9.53], "O80": [1.4, 10.32, 8.04], "O81": [11.25, 1.71, 3.15], "O82": [6.0, 1.1, 9.12], "O83": [4.85, 10.39, 1.09], "O84": [0.2, 4.32, 6.12], "O85": [1.82, 7.66, 3.3], "O86": [8.05, 7.47, 8.18], "O87": [9.07, 3.01, 2.05], "O88": [3.79, 8.5, 6.67], "O89": [8.79, 1.21, 0.03], "O90": [0.1, 3.87, 0.87], "Zn91": [-0.22, 3.91, 7.98], "Zn92": [1.38, 2.53, 0.06], "Zn93": [9.9, 1.31, 8.63], "Zn94": [5.06, 4.42, 7.27], "Zn95": [7.4, 2.59, 2.78], "Zn96": [6.65, 0.71, 10.92], "Zn97": [3.01, 4.45, 9.39], "Zn98": [7.44, 1.94, 8.07], "Zn99": [9.86, 8.84, 4.72], "Zn101": [10.29, 5.85, 5.31], "Zn102": [4.65, 2.4, 9.54], "Zn103": [2.94, 9.09, 3.91], "Zn104": [4.11, 6.8, 5.88], "Zn105": [10.19, 7.43, 8.02], "B106": [2.4, 6.55, 7.94]}}]}